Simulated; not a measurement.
{"formula": "Ag5PS4Cl2", "space_group": "Amm2", "property": "effective masses", "method": {"name": "r²SCAN without spin–orbit coupling or phonons, as the bare bands' conductivity masses, averaged over each edge's carriers at 300 K", "program": "The DFT code and BoltzTraP2 26.3.1", "known_error": "In our tests against HSE06 with spin–orbit coupling, r²SCAN's mean masses were 8% off for the electrons of 12 semiconductors and 13% off for the holes of nine, which were mostly too light."}, "notes": ["A carrier's mass is the harmonic mean over directions.", "The distance to the next band is the least at one k-point, among the states within 0.1 eV of the edge.", "Coordinates of k are in the reciprocal axes of the conventional cell.", "The remaining notes are on the crystal's structure and ground state.", "r²SCAN puts Cu's and Ag's filled d levels too high, so such a compound's gap is typically 0.6 to 1.1 eV too narrow, and can close."], "structure": {"cell": {"a": 7.419, "b": 11.22, "c": 6.211}, "sites": [["Ag", "2a", 0, 0, 0], ["Ag", "8f", 0.2803, 0.1945, 0.4562], ["P", "2b", 0.5, 0, 0.0547], ["S", "4c", 0.272, 0, 0.2467], ["S", "4e", 0.5, 0.1463, 0.8524], ["Cl", "4d", 0, 0.1698, 0.7053]], "relaxed_in": "r²SCAN", "starting_structure": "a measured one from the Crystallography Open Database"}, "values": {"electron_mass_mₑ": 0.27, "electron_masses_by_direction_mₑ": {"along b": 0.21, "along c": 0.3, "along a": 0.32}, "electron_density_of_states_mass_mₑ": 0.27, "effective_density_of_conduction_states_at_300_K_per_cm3": 3.4e+18, "conduction_bottom_at": "Γ", "distance_to_the_next_conduction_band_eV": 1.34, "hole_mass_mₑ": 1.4, "hole_masses_by_direction_mₑ": {"along b": 0.66, "along c": 2.6, "along a": 5.0}, "hole_density_of_states_mass_mₑ": 3.4, "effective_density_of_valence_states_at_300_K_per_cm3": 1.6e+20, "valence_top_at": "zone-boundary point k = (0, 1, 0)", "distance_to_the_next_valence_band_eV": 0.05}, "ground_state": {"method": "r²SCAN", "program": "dft", "energy_above_hull_meV_per_atom": 0, "magnetic_order": "none"}, "run_times": {"this_property": ["r²SCAN single point with band energies, 2 runs (12 atoms, 45 k-points): 26 s (bands at 51 k-points) and 50 s (bands at 63 k-points) on 4 vCPUs (AMD EPYC).", "r²SCAN single point with band energies, 4 runs (12 atoms, 45 k-points): from 20 s (bands at 320 k-points) to 35 s (bands at 254 k-points) on 16 vCPUs (AMD EPYC), summing to 1.8 min.", "BoltzTraP2, band interpolation and Boltzmann transport (12 atoms, 4 bands, 589 irreducible k-points): 26 s on 4 vCPUs (AMD EPYC).", "Together these used 36 vCPU-minutes."]}}